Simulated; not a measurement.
{"formula": "BiCuPtS3", "space_group": "P2_12_12_1", "property": "second-order optical susceptibility", "method": {"name": "r²SCAN perturbation theory to third order, for the electrons at low frequency with the ions held", "program": "The DFT code, with our own scripts for the figures over directions", "known_error": "In our tests on CdTe, ZnGeP₂, GaAs and ZnO, whose gaps in r²SCAN are under 1.5 eV, the largest entries were 1.2, 1.2, 1.35 and 3.2 times those measured with infrared light (ZnO's by Zu et al., arXiv:2304.14532), and a smaller entry was far rougher."}, "notes": ["The response has local fields but no excitons, and keeps r²SCAN's own gap, which is about 0.7 eV on its k-mesh, though a mesh can miss the band edges.", "d is half of χ⁽²⁾, in Voigt's notation with x, y and z along a, b and c. Symmetry, and Kleinman's at low frequency, gives the entries that aren't listed, and all change sign in the inverted crystal.", "A powder's d is Kurtz and Perry's root mean square over orientations, which ignores phase matching. The largest d is a size, without its sign.", "Copper's filled 3d levels lie too high in r²SCAN, which often makes the gap far too narrow, so the electrons' response may be several times too large.", "The tests that give the known error had no compound of Bi.", "The values leave out spin–orbit coupling.", "The remaining notes are on the crystal's structure and ground state.", "The ground state's band edges weren't searched for again with spin–orbit coupling, so its gap with that may be too wide. The ground state's two gaps alone don't show whether spin–orbit coupling has inverted the bands.", "r²SCAN puts Cu's and Ag's filled d levels too high, so such a compound's gap is typically 0.6 to 1.1 eV too narrow, and can close.", "With spin–orbit coupling a gap in r²SCAN is usually too narrow, unless the bands are inverted, so it needn't be nearer the real one than the gap without."], "structure": {"cell": {"a": 4.951, "b": 7.755, "c": 12.642}, "sites": [["Bi", "4a", 0.0901, 0.1191, 0.1307], ["Cu", "4a", 0.0226, 0.119, 0.4389], ["Pt", "4a", 0.0049, 0.6324, 0.7496], ["S", "4a", 0.2342, 0.6357, 0.9127], ["S", "4a", 0.2392, 0.1266, 0.9109], ["S", "4a", 0.2379, 0.3809, 0.704]], "relaxed_in": "r²SCAN", "starting_structure": "a calculated one from the Materials Project"}, "values": {"powder_d_pm_per_V": 95.8, "largest_d_with_pump_and_harmonic_polarised_alike_pm_per_V": 131, "light_polarised_for_that_d": "at θ = 55° from z and φ = 45° from x", "d_pm_per_V": {"d14": -113}, "refractive_indices_for_light_polarised": {"along a": 3.973, "along b": 4.248, "along c": 4.226}, "miller_ratio_pm_per_V": 0.022}, "ground_state": {"method": "r²SCAN", "program": "dft", "energy_above_hull_meV_per_atom": 0, "magnetic_order": "none"}, "notes_on_the_results": {"notes": ["Miller's ratio is the powder's d over the cube of the mean linear susceptibility. The run bounds its own numerical error at 0.32 pm/V in an entry of d."]}, "run_times": {"this_property": ["r²SCAN DFPT Raman tensors and χ⁽²⁾ with their ground state (24 atoms, 30 k-points, 480-point k-mesh for the density and further k-points of its own for the field's response): 52 min on 16 vCPUs (Intel Xeon)."]}}